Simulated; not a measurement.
{"formula": "HgGa4P4Se", "space_group": "R3m", "property": "point defect", "of": {"defect": "F on Se's site"}, "method": {"name": "r²SCAN supercell at one k-point, searched from several starting structures in PBEsol, corrected for its size, and set against HSE06's band edges", "program": "VASP 6.6.1, with our DFT code for the band edges and the permittivity, and pydefect 0.10.1 for the correction"}, "notes": ["Charges from +1 to −1 were calculated, in a supercell of 70 atoms whose images lie 10.3 Å apart. There, at one mean-value k-point, away from Γ, VASP relaxed eleven defect structures with PBEsol, and then, with r²SCAN, the best at each charge that the defect held. A relaxation stops, often at its first step in the second functional, once it is predicted to gain under 4 meV more in the first or 8 meV in the second, and that gain is counted. One that runs out of steps may have up to 50 meV left. The size correction (after Kumagai and Oba) uses a static permittivity of 12.9 to 14.5 by axis.", "Only the nearest neighbours are listed, so longer bonds may be left out.", "The remaining notes are on the crystal's structure and ground state.", "With spin–orbit coupling a gap in r²SCAN is usually too narrow, so it needn't be nearer the real one than the gap without."], "caution": "The crystal's structure or ground state is in some doubt; see the notes after the results.", "structure": {"cell": {"a": 3.904, "c": 49.27}, "sites": [["Hg", "3a", 0, 0, 0], ["Ga", "3a", 0, 0, 0.1919], ["Ga", "3a", 0, 0, 0.398], ["Ga", "3a", 0, 0, 0.5885], ["Ga", "3a", 0, 0, 0.795], ["P", "3a", 0, 0, 0.0494], ["P", "3a", 0, 0, 0.2399], ["P", "3a", 0, 0, 0.4461], ["P", "3a", 0, 0, 0.843], ["Se", "3a", 0, 0, 0.6374]], "relaxed_in": "r²SCAN", "starting_structure": "a calculated one, made by putting other elements into a structure from the Materials Project or the Crystallography Open Database and relaxing it with the learned potential PET-OMat"}, "values": {"host_band_gap_eV": 1.63, "stable_charges": [1, -1], "transition_levels": [{"charges": "+1/-1", "above_valence_band_eV": 0.62, "below_conduction_band_eV": 1.01}], "formation_energy_with_fermi_level_at_valence_band_top_eV": {"+1": -0.21, "0": 0.81, "-1": 1.03}, "formation_energy_with_fermi_level_in_mid_gap_eV": 0.21, "growth_for_these_energies": {"favours_the_defect": "most", "chemical_potentials_from_elements_at_0_K_eV": {"F": -3.52, "Se": -0.55}, "in_equilibrium_with": ["the phases into which the crystal would decompose, in its place", "elemental Hg", "solid GaP from the Materials Project", "solid HgP₂ (structure by analogy)", "solid HgGa₂Se₄ from the Materials Project", "solid GaF₃ from the Materials Project"]}, "capture_of_a_carrier": {"charge_before": 0, "captures": "hole", "zero_phonon_line_eV": 1.03, "relaxation_energy_eV": 0.65, "mean_phonon_energy_meV": 14, "huang_rhys_factor": 46.1, "classical_barrier_to_nonradiative_capture_eV": 0.05, "emission_peak_if_radiative_eV": null, "emission_width_at_300_K_eV": null}}, "ground_state": {"method": "r²SCAN", "program": "our DFT code", "energy_above_hull_meV_per_atom": 29, "magnetic_order": "none"}, "notes_on_the_results": {"notes": ["Aligned by the mean electrostatic potential, HSE06's valence-band top lies 0.26 eV below r²SCAN's, and its conduction-band bottom 0.20 eV above r²SCAN's, whose gap is 1.18 eV with the supercell's settings. These values leave out spin–orbit coupling, which narrows the ground state's gap by 0.11 eV. Unless it is said below, a deep level stays put while those edges move, so its depth changes by that edge's shift.", "The level (+1/−1) takes more than one electron at once (negative U), and there the charge 0 lies 0.41 eV higher.", "At a charge of +1, it has 1 Ga at 1.86 Å, where Se had 1 Ga at 2.41 Å and 3 Hg at 2.68 Å (of which 3 Hg are now 3.04 Å away), and lies 0.5 Å off the site. At a charge of −1, it has 1 Ga at 1.81 Å and 3 Hg at 2.79 Å, where Se had 1 Ga at 2.41 Å and 3 Hg at 2.68 Å, and lies 0.9 Å off the site.", "These energies put the crystal 29 meV per atom above its competing phases of other formulas, which is within the functional's error, so it is taken as level with them, which narrows the chemical potentials' range or fixes them.", "At a charge of 0 the defect can capture a hole from the valence-band top, which frees 1.03 eV. The atoms then move, by 13.8 amu^½ Å in mass-weighted distance, and give 0.65 eV to phonons, so the emission peaks at 0.38 eV. Of that relaxation, 0.04 eV is the correction for the cell's size, mostly for the ions' polarisation beyond it. The motion and its forces are only those within the cell. By the forces that set off that motion, the phonons' mean energy is 14 meV, and so the Huang–Rhys factor is 46. That makes the band 0.23 eV wide at half its height in the cold, and 0.44 eV at 300 K. The two states' parabolas cross 0.05 eV up, which is the classical barrier to capture without light. Any error in HSE06's gap passes into these energies. This capture is at the level (+1/0), 1.03 eV above the valence-band top and 0.61 eV below the conduction-band bottom. That isn't among the levels above, since the state at a charge of 0 misses being stable by 0.41 eV where it comes nearest. In that state, with one unpaired electron and 61% of the atoms' spin on three Hg and three P, it has 1 Ga at 1.84 Å and 3 Hg at 2.76 to 2.79 Å, where Se had 1 Ga at 2.41 Å and 3 Hg at 2.68 Å, and lies 0.7 Å off the site. Stiff modes rule the phonons' mean energy, so the Huang–Rhys factor is a lower bound. By these energies so much of what the capture frees goes to phonons that it would hardly give light, so its peak and width are only for information. In our tests in GaN, this method's emission peaks were 0.15 to 0.9 eV too low.", "F₂ is taken as no richer than at 1000 K and 1 bar, and all else is at 0 K. With the Fermi level less than 0.21 eV above the valence-band top, or less than 0.61 eV below the conduction-band bottom, its energy is below zero, so it would form until it had pushed the Fermi level back.", "The remaining notes are on the crystal's structure and ground state.", "Without spin–orbit coupling, a narrow gap in r²SCAN of a compound of Sb, Te, Hg or Tl can be too wide as well as too narrow."], "on_the_method": {"known_error": "Twenty donors' levels were 0.15 eV from measured ones on average, but the seven deeper than 0.1 eV were 0.4 off and the worst 1.4; formation energies were 0.5 eV off for Schottky and Frenkel pairs, nearly all in halides, and a like calculation of neutral oxygen vacancies was 0.8 eV off."}}, "run_times": {"this_property": ["Our DFT code, r²SCAN single point (10 atoms, 49 k-points): 11 s on 4 vCPUs (AMD EPYC).", "Our DFT code, HSE06 single point with band energies (10 atoms, 100 k-points, bands at 2 k-points): 40 min on 16 vCPUs (AMD EPYC).", "Our DFT code, r²SCAN single point with band energies (10 atoms, 121 k-points, bands at 4 k-points): 13 s on 4 vCPUs (AMD EPYC).", "Our DFT code, r²SCAN DFPT Γ-point phonons, permittivity and Born charges with their ground state (10 atoms, 128 k-points, 1,024-point k-mesh for the density and further k-points of its own for the field's response): 2.3 min on 16 vCPUs (AMD EPYC).", "pydefect, finite-size charge corrections, 12 runs: 2 to 3 s each on 4 vCPUs (AMD EPYC), summing to 30 s.", "Its runs, timed or not, include those on the perfect crystal, and any on an element, but not those behind its hull of competing phases."]}}